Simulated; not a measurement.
{"formula": "LaAgOS", "space_group": "P4bm", "property": "spin–orbit splittings at the band edges", "method": {"name": "r²SCAN with spin–orbit coupling", "program": "dft", "known_error": "In our tests on 11 semiconductors with no atom heavier than tellurium, r²SCAN's split-off energies were typically 5% under the measured ones (in Carrier and Wei, arXiv:cond-mat/0403409), while its gaps are usually too narrow, and its spin splittings have had only one test against measurement (Sakano et al., arXiv:1205.3005)."}, "notes": ["The bands, and so the gap, were made self-consistent with spin–orbit coupling, with no atom moved.", "The remaining notes are on the crystal's structure and ground state.", "r²SCAN puts Cu's and Ag's filled d levels too high, so such a compound's gap is typically 0.6 to 1.1 eV too narrow, and can close."], "values": {"r²SCAN_gap_without_the_coupling_eV": 2.11, "r²SCAN_gap_with_the_coupling_eV": 2.09, "valence_top_at": "Γ", "conduction_bottom_at": "Γ", "valence_spin_splitting_meV": 0, "valence_spin_splitting_coefficient_α_eV_Å": "under 0.05", "conduction_spin_splitting_meV": 0, "conduction_spin_splitting_coefficient_α_eV_Å": 0.06}, "structure": {"cell": {"a": 5.73, "c": 9.263}, "sites": [["Ag", "4c", 0.1933, 0.6933, 0], ["La", "2a", 0, 0, 0.3728], ["La", "2b", 0.5, 0, 0.6405], ["O", "4c", 0.2496, 0.7496, 0.5097], ["S", "2a", 0, 0, 0.8203], ["S", "2b", 0.5, 0, 0.2116]], "relaxed_in": "r²SCAN", "starting_structure": "a calculated one from the Open Quantum Materials Database"}, "ground_state": {"method": "r²SCAN", "program": "dft", "energy_above_hull_meV_per_atom": 0, "magnetic_order": "none"}, "notes_on_the_results": {"notes": ["Without the coupling, neither edge is a threefold level that lies clear of the other bands, so no split-off energy is given.", "Spins at the valence edge: the band's two branches lie within 1 meV of each other. Near Γ they have no splitting that is linear in k, or one with a coefficient under 0.05 eV Å. The fit gives about 0.005, which is too small to be resolved here.", "Spins at the conduction edge: the band's two branches lie within 1 meV of each other. Near Γ they part by 2αk, with a linear coefficient α of 0.06 eV Å across [0 0 1] and next to nothing along it. The spins circle round the point at right angles to k, in Rashba's pattern. Their component along any one axis makes up at most 50% of their squared length, with each direction of k weighted by its splitting squared. Rashba's pattern makes up 100% of the spins' squared length, with the same weights.", "The remaining notes are on the crystal's structure and ground state.", "The crystal's relaxation began in space group Pba2 with 16 atoms in the primitive cell, and ended within 0.03 Å of the higher symmetry of space group P4bm."]}, "run_times": {"this_property": ["r²SCAN+SOC single point with band energies (16 atoms, 36 k-points, with a search for the band edges over many further k-points): 1.9 min on 16 vCPUs (AMD EPYC)."]}}